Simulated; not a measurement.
{"formula": "La2MnRh4As3", "space_group": "P-4m2", "property": "magnetic ground state among collinear orders", "method": {"name": "r²SCAN", "program": "dft", "known_error": "On metals of V to Ni other than oxides and halides in our tests, it told rightly whether a magnet has a net moment or is an antiferromagnet in 82 of 96, made strong magnets' net moments 14% too large on average, and gave moments to 13 of 22 that have no magnetic order. Its competing phases and elements may have used any of our builds. Put on one zero, their energies agreed within 0.13 meV per atom in nine of ten, but about one magnetic run in fifty ended in another state."}, "notes": ["The moments are spins alone, and a site's is that within a sphere whose radius is about 0.4 of its atom's shortest bond.", "A label such as Rh2 counts that element's sites, in the structure's order.", "Plain r²SCAN's moments in the antiferromagnetic metals that we tested were about right where the measured ones are large, but 1 to 2 μB too high where those are about 2 μB or less. Plain r²SCAN also gives moments, small or large, to many metals that have no magnetic order."], "caution": "Some of these results are doubtful; see the notes after them.", "structure": {"cell": {"a": 4.231, "c": 10.294}, "sites": [["La", "2g", 0, 0.5, 0.2499], ["Mn", "1a", 0, 0, 0], ["Rh", "1c", 0.5, 0.5, 0.5], ["Rh", "1d", 0, 0, 0.5], ["Rh", "2g", 0, 0.5, 0.8724], ["As", "1b", 0.5, 0.5, 0], ["As", "2g", 0, 0.5, 0.635]], "relaxed_in": "r²SCAN", "starting_structure": "a calculated one from the Alexandria database"}, "values": {"magnetic_order": "antiferromagnetic", "kind_of_order_is_decided_in_this_method": true, "net_moment_μB_per_formula_unit": 0.0, "site_moments_μB": {"Mn": [3.72, -3.72], "Rh2": [0.07, -0.07]}, "list_of_orders": [{"order": "the ground state's order (spins opposed in all of the Mn–Mn pairs at 4.20 Å and none at 10.47 Å)", "energy_meV_per_magnetic_atom": -132}, {"order": "spins opposed in all of the Mn–Mn pairs at 4.20 Å and half at 10.47 Å", "energy_meV_per_magnetic_atom": -122}, {"order": "spins opposed in all of the Mn–Mn pairs at 4.20 Å and all at 10.47 Å", "energy_meV_per_magnetic_atom": -120}, {"order": "spins opposed in 3/4 of the Mn–Mn pairs at 4.20 Å and none at 10.47 Å", "energy_meV_per_magnetic_atom": -100}, {"order": "parallel spins", "energy_meV_per_magnetic_atom": 0}]}, "ground_state": {"method": "r²SCAN", "program": "dft", "energy_above_hull_meV_per_atom": 31}, "notes_on_the_results": {"notes": ["By their coarse meshes of k-points, the list's energies can be several meV off.", "Spins are opposed in all of the Mn–Mn pairs at 4.23 Å and in none at 5.98 Å. The spins form alternating (110) layers, 3.0 Å apart.", "This is the lowest state found from eight collinear starts. The list's distances and energies, per Mn, are from rougher runs with fewer k-points, on the structure relaxed from parallel spins. With the two compared states relaxed and with the full k-points, this state lies 153 meV per Mn below parallel spins. The list leaves out further states, from −91 up."]}}